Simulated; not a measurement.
{"formula": "Mn2Ni", "space_group": "Pnma", "property": "plasma frequency and Fermi velocity", "method": {"name": "r²SCAN", "program": "The DFT code and BoltzTraP2 26.3.1", "known_error": "In our tests on 28 metals, its plasma frequencies missed the measured ones by 13% in the median and were mostly too high, most of all in the magnets Fe and FeSn, at 1.7 and 2.6 times the measured."}, "notes": ["BoltzTraP2 interpolated the bands from 3980 irreducible k-points. The sums over the Fermi surface are at 300 K, without spin–orbit coupling, averaged over magnetic domains. The plasma frequency is Drude's, unscreened. All electrons are taken to have one mean free path λ, which isn't calculated. Correlations that make electrons heavier are left out.", "These are the figures of the magnetic order that is given, and can change much with that order.", "The remaining notes are on the crystal's structure and ground state.", "r²SCAN can give a metal moments that are too large, or that the real one lacks, and can choose the wrong order.", "r²SCAN's large moments on Mn made several metals' volumes over 5% too large in our tests."], "caution": "The crystal's structure or ground state is in some doubt; see the notes after the results.", "values": {"plasma_frequency_eV": 1.62, "rms_fermi_velocity_1e5_m_per_s": 1.87, "resistivity_times_mean_free_path_1e-16_ohm_m2": 39.4, "lowest_plasma_frequency_eV": 1.53, "highest_plasma_frequency_eV": 1.76, "resistivity_times_mean_free_path_along_best_axis_1e-16_ohm_m2": 33.4, "resistivity_times_mean_free_path_along_worst_axis_1e-16_ohm_m2": 43.3}, "structure": {"cell": {"a": 5.025, "b": 4.076, "c": 7.577}, "sites": [["Mn", "4c", 0.0826, 0.25, 0.2785], ["Mn", "4c", 0.1528, 0.25, 0.9363], ["Ni", "4c", 0.1539, 0.25, 0.603]], "relaxed_in": "r²SCAN", "starting_structure": "a calculated one from the Alexandria database"}, "ground_state": {"method": "r²SCAN", "program": "dft", "energy_above_hull_meV_per_atom": 41, "magnetic_order": "antiferromagnetic"}, "notes_on_the_results": {"notes": ["The plasma frequency is 1.76 eV along a, 1.56 along c and 1.53 along b, with a root mean square of 1.62. On their own k-mesh, these sums have 0.37 states per eV and atom at the Fermi level.", "The resistivity times λ is 33.4 × 10⁻¹⁶ Ω m² along a, 43.2 along b and 43.3 along c, with a harmonic mean of 39.4.", "The remaining notes are on the crystal's structure and ground state.", "In its magnetic order, a distortion strains the crystal by up to 0.2% and shifts atoms by up to 0.09 Å, which is averaged out in the structure that is given."]}, "run_times": {"this_property": ["r²SCAN single point with band energies, 36 runs (24 atoms, 288 k-points, spin-polarised): from 79 s (bands at 160 k-points) to 2.4 min (bands at 234 k-points) on 16 vCPUs (AMD EPYC), summing to 63 min.", "BoltzTraP2, band interpolation and Boltzmann transport, 4 runs (24 atoms, 20 bands): from 5 s (78 irreducible k-points) to 17 s (1,372 irreducible k-points) on 4 vCPUs (AMD EPYC), summing to 34 s.", "BoltzTraP2, band interpolation and Boltzmann transport (24 atoms, 20 bands, 3,980 irreducible k-points): 52 s on 32 vCPUs (AMD EPYC).", "Together these used 17 vCPU-hours."]}}